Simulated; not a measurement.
{"formula": "BaScAsH2", "space_group": "Cmcm", "property": "orbital make-up of the electronic states", "method": {"name": "r²SCAN, with Löwdin's projections of the states", "program": "our DFT code", "known_error": "In our tests on 61 crystals, our DFT code and VASP agreed within 0.05 eV on a centre and 1 point on a share nine times in ten, but another choice of orbitals often changes a share by 10 to 60% of itself, and typically moves a centre by 0.1 eV, or by 0.3 for an early metal's d and 0.7 for a metal's p."}, "notes": ["Our DFT code projects the states on free atoms' orbitals, made orthogonal by Löwdin's method, and our own script averages over energy, so counts and shares are approximate.", "A shell's centre is the mean energy of the middle 80% of its filled states, over all its element's atoms, and its marks are the means around their 10% and 90% points. Its count includes its share of the bonds, so a formally empty shell has one too.", "Energies are from the valence-band top, and states are counted down to −12 eV, or −17 for Ba 5p, Sc 3d, As 4s and As 4p. A shell may have gaps between its marks, so its centre is a mean and needn't be a level. Weight in a distant band can pull a mark far out, and the centre too.", "The shares of the highest filled and the lowest empty state are means over any states that are degenerate with them. Those within 0.3 eV can differ, since a flatter band nearby can outweigh that state.", "The rest of the states lies in shells that aren't named, such as most elements' outer s, or in no orbital, as between the atoms. Most metals' empty p shells aren't projected on, so their neighbours' counts and shares take in part of that weight.", "The empty d shell of Ba is projected on for the shares, and not for the counts.", "The d shells of Ba and Sc are wide enough to take in part of the neighbours' states, so their weight in the filled states can be too high.", "These states are calculated without spin–orbit coupling, which would split Ba 5p."], "caution": "The crystal's structure or ground state is in some doubt; see the notes after the results.", "values": {"filled_shells": {"Ba 5p": {"electrons_per_atom": 6.0, "centre_eV": -13.39, "lower_mark_eV": -13.8, "upper_mark_eV": -12.4}, "Sc 3d": {"electrons_per_atom": 1.7, "centre_eV": -2.52, "lower_mark_eV": null, "upper_mark_eV": -1.4}, "As 4s": {"electrons_per_atom": 1.7, "centre_eV": -10.26, "lower_mark_eV": -10.8, "upper_mark_eV": -9.7}, "As 4p": {"electrons_per_atom": 4.4, "centre_eV": -2.13, "lower_mark_eV": -3.7, "upper_mark_eV": -1.3}, "H 1s": {"electrons_per_atom": 1.5, "centre_eV": -3.66, "lower_mark_eV": -4.6, "upper_mark_eV": -2.5}}, "shares_within_0.3_eV_of_the_valence_band_top_percent": {"As 4p": 79, "Sc 3d": 9, "H 1s": 6, "Ba 5d": 3, "the rest": 2}, "shares_within_0.3_eV_of_the_conduction_band_bottom_percent": {"Sc 3d": 80, "As 4p": 11, "Ba 5d": 4, "H 1s": 1, "the rest": 4}, "shares_of_the_highest_filled_state_percent": {"As 4p": 86, "H 1s": 8, "Ba 5d": 4, "the rest": 2}, "shares_of_the_lowest_empty_state_percent": {"Sc 3d": 88, "Ba 5d": 7, "the rest": 4}}, "structure": {"cell": {"a": 3.973, "b": 12.603, "c": 7.516}, "sites": [["Ba", "4c", 0, 0.269, 0.25], ["Sc", "4a", 0, 0, 0], ["As", "4c", 0, 0.5407, 0.25], ["H", "8f", 0, 0.1578, 0.5542]], "relaxed_in": "r²SCAN", "starting_structure": "a calculated one from the Alexandria database"}, "ground_state": {"method": "r²SCAN", "program": "our DFT code", "energy_above_hull_meV_per_atom": 0, "magnetic_order": "none"}, "notes_on_the_results": {"notes": ["Part of Sc 3d lies far down, among the s bands, which pull its lower mark down to −6.5 eV, so that isn't given as a value.", "The highest energy at which Ba 5p holds most of the states is −12.95 eV, and the next band begins 1.85 eV above that.", "The remaining notes are on the crystal's structure and ground state.", "In r²SCAN, a gap as narrow as this crystal's is often half the real one, or less."]}, "run_times": {"this_property": ["Our DFT code, r²SCAN single point with density of states, 2 runs (10 atoms, 256 k-points, 1,800-point k-mesh for the density of states): 39 s each on 16 vCPUs (Intel Xeon).", "Of these, the runs added for the analysis of the shells (methods run: r²SCAN) used 10 vCPU-minutes.", "Of these, the runs added for the analysis of the band edges (methods run: r²SCAN) used 10 vCPU-minutes.", "A calculation may also rest on runs that weren't added for it."]}}